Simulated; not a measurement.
{"formula": "RhPd2Al3", "space_group": "P4/mmm", "property": "plasma frequency and Fermi velocity", "method": {"name": "r²SCAN", "program": "The DFT code and BoltzTraP2 26.3.1", "known_error": "In our tests on 28 metals, its plasma frequencies missed the measured ones by 13% in the median and were mostly too high, most of all in the magnets Fe and FeSn, at 1.7 and 2.6 times the measured."}, "notes": ["BoltzTraP2 interpolated the bands from 1496 irreducible k-points. The sums over the Fermi surface are at 300 K, without spin–orbit coupling. The plasma frequency is Drude's, unscreened. All electrons are taken to have one mean free path λ, which isn't calculated. Correlations that make electrons heavier are left out."], "structure": {"cell": {"a": 2.975, "c": 9.405}, "sites": [["Rh", "1a", 0, 0, 0], ["Pd", "2g", 0, 0, 0.3283], ["Al", "1d", 0.5, 0.5, 0.5], ["Al", "2h", 0.5, 0.5, 0.1606]], "relaxed_in": "r²SCAN", "starting_structure": "a calculated one from the Alexandria database"}, "values": {"plasma_frequency_eV": 6.23, "rms_fermi_velocity_1e5_m_per_s": 8.72, "resistivity_times_mean_free_path_1e-16_ohm_m2": 11.9, "lowest_plasma_frequency_eV": 6.2, "highest_plasma_frequency_eV": 6.24, "resistivity_times_mean_free_path_along_best_axis_1e-16_ohm_m2": 11.3, "resistivity_times_mean_free_path_along_worst_axis_1e-16_ohm_m2": 13.5}, "ground_state": {"method": "r²SCAN", "program": "dft", "energy_above_hull_meV_per_atom": 37, "magnetic_order": "none"}, "notes_on_the_results": {"notes": ["The plasma frequency is 6.24 eV in the ab plane and 6.20 along c, with a root mean square of 6.23. On their own k-mesh, these sums have 0.27 states per eV and atom at the Fermi level.", "The resistivity times λ is 11.3 × 10⁻¹⁶ Ω m² in the ab plane and 13.5 along c, with a harmonic mean of 11.9."]}, "run_times": {"this_property": ["r²SCAN single point with band energies, 5 runs (6 atoms, 588 k-points): from 13 s (bands at 98 k-points) to 16 s (bands at 320 k-points) on 4 vCPUs (AMD EPYC), summing to 71 s.", "r²SCAN single point with band energies, 2 runs (6 atoms, 588 k-points): 7 s (bands at 576 k-points) and 10 s (bands at 1,496 k-points) on 16 vCPUs (AMD EPYC).", "BoltzTraP2, band interpolation and Boltzmann transport, 4 runs (6 atoms, 5 bands): from 12 s (98 irreducible k-points) to 24 s (1,496 irreducible k-points) on 4 vCPUs (Intel Xeon), summing to 62 s.", "Together these used 13 vCPU-minutes."]}}